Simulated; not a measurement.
{"formula": "Sr2MgSbO6", "space_group": "R-3", "property": "magnetic ground state among collinear orders", "method": {"name": "r²SCAN", "program": "dft", "known_error": "On oxides and halides that come out as metals without a U in our tests, it told rightly whether a magnet has a net moment or is an antiferromagnet in 25 of 44, and gave moments to 32 of 38 that have no magnetic order. Its competing phases and elements may have used any of our builds. Put on one zero, their energies agreed within 0.13 meV per atom in nine of ten, but about one magnetic run in fifty ended in another state."}, "notes": ["The moments are spins alone, and a site's is that within a sphere whose radius is about 0.4 of its atom's shortest bond.", "The values with spin–orbit coupling rest on a further run, with no atom moved and the spins started along c. All the others leave it out.", "r²SCAN can give a metal moments that are too large, or that the real one lacks, and can choose the wrong order."], "caution": "Some of these results are doubtful; see the notes after them.", "values": {"magnetic_order": "ferromagnetic", "kind_of_order_is_decided_in_this_method": true, "net_moment_μB_per_formula_unit": 1.0, "magnetisation_T": 0.091, "site_moments_μB": {"O": 0.16}, "spin_polarisation_at_fermi_level_percent": -98, "whole_band_gap_of_the_insulating_spin_eV": 4.67, "with_spin_orbit": {"sizes_of_spin_moments_μB": {"O": 0.16}, "net_spin_moment_μB_per_formula_unit": 1.0}, "without_it_on_the_same_k_points": {"sizes_of_spin_moments_μB": {"O": 0.16}, "net_spin_moment_μB_per_formula_unit": 1.0}, "list_of_orders": [{"order": "parallel spins", "energy_meV_per_magnetic_atom": 0}, {"order": "no moments", "energy_meV_per_magnetic_atom": 6.8}]}, "structure": {"cell": {"a": 5.663, "c": 13.779}, "sites": [["Sr", "6c", 0, 0, 0.2499], ["Mg", "3a", 0, 0, 0], ["Sb", "3b", 0, 0, 0.5], ["O", "18f", 0.0071, 0.4711, 0.2485]], "relaxed_in": "r²SCAN", "starting_structure": "a calculated one from the Alexandria database"}, "ground_state": {"method": "r²SCAN", "program": "dft", "energy_above_hull_meV_per_atom": 36}, "notes_on_the_results": {"notes": ["By their coarse meshes of k-points, the list's energies can be several meV off.", "The polarisation is averaged over about 0.1 eV, and is negative since it favours the minority spin.", "The crystal's relaxation began in space group P-1 with 10 atoms in the primitive cell, and ended within 0.03 Å of the higher symmetry of space group R-3.", "This is the lowest state found from eight collinear starts. The list's distances and energies, per O, are from rougher runs with fewer k-points, on the structure relaxed from parallel spins. With the two compared states relaxed and with the full k-points, the best other state lies 5.8 meV per O higher.", "It is a half-metal, with its gap in the majority spin. The crystal's carriers and moments are those of holes in its anions' p bands. A functional without exact exchange spreads such holes too far, and so can a hybrid on the same symmetric structure. A real crystal would probably trap them, on single anions or in bonds between two, and not be a magnetic metal."]}}